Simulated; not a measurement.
{"formula": "LiSbF4", "space_group": "P2_13", "property": "large polarons", "method": {"name": "r²SCAN, by Fröhlich's model and Feynman's solution of it, from the band masses, the Born charges and the vibrations at Γ", "program": "dft", "known_error": "In our tests on six simple semiconductors and halides, the electrons' coupling lay within 20% of the value that follows from measurements in five (listed by Devreese, arXiv:cond-mat/0004497) and was half of it in CuCl (whose measured phonon we took from memory), and holes, edges of d or f bands and compounds of Pb, Bi or Po weren't tested."}, "notes": ["Spin–orbit coupling is left out. Where an edge is made of the levels of Sb, other than s levels, it can change that carrier's mass severalfold, and the other values change with the mass.", "Masses are in electron masses, at the polar phonons' energy from each band edge, and α is the Fröhlich coupling. The model leaves out short-range forces, which can trap a carrier whatever its α.", "Here k is in the reciprocal vectors of the cell that is given.", "The remaining notes are on the crystal's structure and ground state.", "The gap of a halide in r²SCAN is typically 25 to 35% too narrow, by our tests."], "caution": "Some of these results are doubtful; see the notes after them.", "structure": {"cell": {"a": 6.845}, "sites": [["Li", "4a", 0.0837, 0.0837, 0.0837], ["Sb", "4a", 0.3999, 0.3999, 0.3999], ["F", "4a", 0.928, 0.928, 0.928], ["F", "12b", 0.039, 0.6252, 0.1806]], "relaxed_in": "r²SCAN", "starting_structure": "a calculated one from the Materials Project"}, "values": {"electron_frohlich_coupling": 11.8, "electron_polaron_binding_meV": null, "electron_polaron_mass_m_e": null, "hole_frohlich_coupling": null, "hole_polaron_binding_meV": null, "hole_polaron_mass_m_e": null, "mean_longitudinal_polar_phonon_meV": 36}, "ground_state": {"method": "r²SCAN", "program": "dft", "energy_above_hull_meV_per_atom": 0, "magnetic_order": "none"}, "notes_on_the_results": {"notes": ["ε∞ is 2.55 and ε₀ is too large to be sure of, and 1/ε∞ − 1/ε₀, as a mean over directions, is 0.372. The longitudinal polar modes that screen most lie between 10 and 80 meV. One mean stands for them only roughly.", "Electrons, at M: the conductivity mass is 2.2, and α uses ⟨√m⟩² = 2.3, over 2 bands. Summed over the polar modes, α is 11.76, and with a mean phonon of 36 meV the length √(ħ/2mω) is 6.7 Å. The polaron is bound by 632 meV, and its mass is 850. The bands' mixing, which is left out, would make the polaron heavier. By direction and band, the masses run from about 1.3 to 4.5 or more, so one mass stands for them only roughly. The polaron's binding and mass count as no value, since so strongly coupled a carrier may well trap itself and hop, which a large polaron's model doesn't describe.", "Holes, at a point near k = (0.36, 0.01, 0.01): the conductivity mass is 4.1, and α uses ⟨√m⟩² = 13. Summed over the polar modes, α is 27.72, and with a mean phonon of 36 meV the length √(ħ/2mω) is 2.8 Å. The polaron is bound by 3040 meV, and its mass is 22000. With the band's anisotropy, the coupling is taken to add to the polaron's mass as α = 23.21 would in a round band. By direction and band, the masses run from about 9.0 to 36 or more, so one mass stands for them only roughly. The polaron's binding and mass are unsure, since so strongly coupled a carrier may well trap itself and hop, which a large polaron's model doesn't describe. None of these numbers for the holes counts as a value, since their band is so far from a parabola that the fitted conductivity mass may be far too light.", "In this method a strain lowers the structure's energy, so it is mechanically unstable, and these values are for it undistorted.", "The remaining notes are on the crystal's structure and ground state.", "Learned potentials relaxed some other structures of this formula and put them higher, and DFT didn't calculate them, so one may still be lower."]}, "run_times": {"this_property": ["r²SCAN DFPT Γ-point phonons, permittivity and Born charges with their ground state (24 atoms, 32 k-points, further k-points of its own for the field's response): 36 s on 16 vCPUs (AMD EPYC).", "r²SCAN single point with band energies, 2 runs (24 atoms, 32 k-points): 14 s (bands at 56 k-points) and 48 s (bands at 392 k-points) on 16 vCPUs (AMD EPYC).", "Together these used 26 vCPU-minutes."]}}